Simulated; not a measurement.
{"formula": "Sr2ZrTiO6", "space_group": "I4/m", "property": "large polarons", "method": {"name": "r²SCAN, by Fröhlich's model and Feynman's solution of it, from the band masses, the Born charges and the vibrations at Γ", "program": "dft", "known_error": "In our tests on six simple semiconductors and halides, the electrons' coupling lay within 20% of the value that follows from measurements in five (listed by Devreese, arXiv:cond-mat/0004497) and was half of it in CuCl (whose measured phonon we took from memory), and holes, edges of d or f bands and compounds of Pb, Bi or Po weren't tested."}, "notes": ["Masses are in electron masses, at the polar phonons' energy from each band edge, and α is the Fröhlich coupling. The model leaves out short-range forces, which can trap a carrier whatever its α.", "Here k is in the reciprocal vectors of the cell that is given.", "The remaining notes are on the crystal's structure and ground state.", "In a wide-gap oxide of Ti, V, Nb, Ta, Mo or W, the gap in r²SCAN is typically 0 to 15% below the measured edge of absorption, by our tests."], "caution": "Some of these results are doubtful; see the notes after them.", "values": {"electron_frohlich_coupling": null, "electron_polaron_binding_meV": null, "electron_polaron_mass_m_e": null, "hole_frohlich_coupling": null, "hole_polaron_binding_meV": null, "hole_polaron_mass_m_e": null, "mean_longitudinal_polar_phonon_meV": null}, "structure": {"cell": {"a": 5.642, "c": 8.105}, "sites": [["Sr", "4d", 0, 0.5, 0.25], ["Zr", "2a", 0, 0, 0], ["Ti", "2b", 0, 0, 0.5], ["O", "4e", 0, 0, 0.2571], ["O", "8h", 0.2148, 0.3005, 0]], "relaxed_in": "r²SCAN", "starting_structure": "a calculated one from the Materials Project"}, "ground_state": {"method": "r²SCAN", "program": "dft", "energy_above_hull_meV_per_atom": 14, "magnetic_order": "none"}, "notes_on_the_results": {"notes": ["A vibration at Γ is too near zero to tell whether the crystal would distort. It lies at 31i cm⁻¹, and its kinetic energy is 92% O.", "ε∞ is 4.84. What follows is for the undistorted crystal, and leaves out any vibration that stays imaginary with the long wave's own field. By the others, 1/ε∞ − 1/ε₀, as a mean over directions, is 0.193. The longitudinal polar modes that screen most lie between 55 and 93 meV. Of all this, only ε∞ counts as a value.", "Electrons, at Γ: the conductivity mass is 0.90, and α uses ⟨√m⟩² = 1.0, over 2 bands. Summed over the polar modes, α is 2.55, and with a mean phonon of 80 meV the length √(ħ/2mω) is 6.9 Å. The polaron is bound by 212 meV, and its mass is 1.7. With the band's anisotropy, the coupling is taken to add to the polaron's mass as α = 2.97 would in a round band. The bands' mixing, which is left out, would make the polaron heavier. By direction and band, the masses run from about 0.53 to 4.5 or more, so one mass stands for them only roughly. At 0.45 Å⁻¹ from this edge the band is still within 0.05 eV of it, where even the heaviest fitted mass would put it 0.17 eV away. So the band is flatter along that way than the model takes it to be, or has another valley there, and these carriers' values are rough. None of these numbers for the electrons counts as a value, since the crystal may distort.", "Holes, at a point near k = (0.28, 0.28, 0): the conductivity mass is 2.0, and α uses ⟨√m⟩² = 2.7. Summed over the polar modes, α is 4.21, and with a mean phonon of 80 meV the length √(ħ/2mω) is 4.2 Å. The polaron is bound by 359 meV, and its mass is 14. With the band's anisotropy, the coupling is taken to add to the polaron's mass as α = 5.95 would in a round band. By direction and band, the masses run from about 1.2 to 33 or more, so one mass stands for them only roughly. The polaron's mass is unsure, since at so strong a coupling it rises steeply with any error in α, and the carrier may trap itself. None of these numbers for the holes counts as a value, since the crystal may distort, and since in r²SCAN another valley at Γ, or a flat stretch of the band, lies within 0.05 eV of their edge, and the model leaves that out."]}, "run_times": {"this_property": ["r²SCAN DFPT Γ-point phonons, permittivity and Born charges with their ground state (10 atoms, 4×4×4 k-mesh, further k-points of its own for the field's response): 15 s on 16 vCPUs (AMD EPYC).", "r²SCAN single point with band energies, 8 runs (10 atoms, 4×4×4 k-mesh): from 5 s (bands at 1 k-point) to 9 s (bands at 33 k-points) on 4 vCPUs (AMD EPYC), summing to 57 s.", "r²SCAN single point with band energies (10 atoms, 4×4×4 k-mesh, bands at 197 k-points): 8 s on 16 vCPUs (AMD EPYC).", "Together these used 9.9 vCPU-minutes."]}}